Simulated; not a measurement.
{"formula": "Ti3Pt2In3", "space_group": "P-62m", "property": "magnetic ground state among collinear orders", "method": {"name": "r²SCAN", "program": "dft", "known_error": "On metals with no moment on V to Ni or in an f shell in our tests, it told rightly whether a magnet has a net moment or is an antiferromagnet in 4 of 7, gave moments to 7 of 18 that have no magnetic order, and made weak magnets' moments several times too large. Its competing phases and elements may have used any of our builds. Put on one zero, their energies agreed within 0.13 meV per atom in nine of ten, but about one magnetic run in fifty ended in another state."}, "notes": ["The moments are spins alone, and a site's is that within a sphere whose radius is about 0.4 of its atom's shortest bond.", "The values with spin–orbit coupling rest on a further run, with no atom moved and the spins started along c. All the others leave it out.", "The polarisation is averaged over about 0.1 eV.", "r²SCAN can give a metal moments that are too large, or that the real one lacks, and can choose the wrong order."], "caution": "Some of these results are doubtful; see the notes after them.", "values": {"magnetic_order": "ferrimagnetic", "kind_of_order_is_decided_in_this_method": false, "net_moment_μB_per_formula_unit": 0.52, "magnetisation_T": 0.042, "site_moments_μB": {"Ti": [0.48, -0.56]}, "spin_polarisation_at_fermi_level_percent": 15, "with_spin_orbit": {"sizes_of_spin_moments_μB": {"Ti": 0.49}, "net_spin_moment_μB_per_formula_unit": 0.48}, "without_it_on_the_same_k_points": {"sizes_of_spin_moments_μB": {"Ti": 0.5}, "net_spin_moment_μB_per_formula_unit": 0.48}, "list_of_orders": [{"order": "the ground state's order (spins opposed in 2/3 of the Ti–Ti pairs at 3.90 Å and 2/3 at 5.24 Å)", "energy_meV_per_magnetic_atom": -10.6}, {"order": "spins opposed in 2/3 of the Ti–Ti pairs at 3.90 Å and none at 5.24 Å", "energy_meV_per_magnetic_atom": -1.4}, {"order": "parallel spins (0.4 μB on Ti)", "energy_meV_per_magnetic_atom": 0}, {"order": "no moments", "energy_meV_per_magnetic_atom": 36}]}, "structure": {"cell": {"a": 7.422, "c": 3.034}, "sites": [["Ti", "3f", 0.4076, 0, 0], ["Pt", "2d", "1/3", "2/3", 0.5], ["In", "3g", 0.7628, 0, 0.5]], "relaxed_in": "r²SCAN", "starting_structure": "a calculated one from the Alexandria database"}, "ground_state": {"method": "r²SCAN", "program": "dft", "energy_above_hull_meV_per_atom": 0}, "notes_on_the_results": {"notes": ["By their coarse meshes of k-points, the list's energies can be several meV off.", "The magnetic order is undecided, since most of the net moment is that of Ti spins, alone or in chains or layers, on which the other spins' couplings largely cancel, and no order was obtained that differs only in that these alternate. The values are for the one that ends lowest. Spins are parallel out to 3.03 Å, and opposed in 2/3 of the Ti–Ti pairs at 3.90 Å and in 2/3 at 4.94 Å.", "This is the lowest state found from seven collinear starts. The list's distances and energies, per Ti, are from rougher runs with fewer k-points, on the structure relaxed from parallel spins. With the full k-points, and relaxed only where that promised a gain, this state lies 11.8 meV per Ti below parallel spins. Relaxing this order promised next to no gain, so its structure is the one to which the parallel start relaxed."]}}